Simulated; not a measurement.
{"material": "amorphous SiO₂/largely crystalline HfO₂ with an oxide layer of 50% Gd and 50% Zr", "family": "dipole layers between amorphous silica and largely crystalline hafnia", "design": {"dopant": "Gd", "codopant": "Zr", "share": 50}, "added_cations_1e14_per_cm2": {"Gd": 3.63, "Zr": 3.63}, "method": "Learned potentials made this structure. NEP89 quenched the two films, and PET-MAD relaxed them, and then, with every mass set to 25 u, melted the middle of the stack at 5000 K, held it at 3200 K for 4.5 ps, cooled it to 1400 K in 9 ps and then to 100 K, and relaxed it. r²SCAN in VASP at 420 eV (PAW, Γ point, dipole correction) then relaxed it for up to 12 steps, towards 0.12 eV/Å. Atoms tagged 0 stayed where the potentials put them, and those tagged 2 moved as one body. A threshold shift is the vacuum step of a blank, which is the same stack with a layer of HfO₂, less this stack's. The learned potential is poor for open 4f shells, so it melted Y in place of Gd, and only the DFT relaxation tells the two apart. There Gd is trivalent, with its 4f electrons held in the core, so their levels are left out of the gap. Our DFT code has no PAW file of Eu, Gd or Yb with 4f in the core, so VASP calculated these cells. The undoped ones are our DFT code's.", "check_against_measurements": "This method missed its check: for six elements, differences between mean shifts were 0.32 V off, where 0.25 was allowed and predicting no change gives 0.44. That supports a large change's direction, and not its size. The other quantities are unchecked. Measured with Gd alone, in other stacks: about −0.35 V from a cap of unknown dose, though +0.11 V without the gate's silicon overlayer (Caraveo-Frescas et al., Applied Physics Letters, 2012). No measured shift was compared for Zr.", "limits": "There is no silicon channel, gate metal or fixed charge, and the layer was put at the interface by hand. The potentials have no explicit long-range electrostatics. PET-MAD's energies favour large dipoles more than r²SCAN's do, so it probably exaggerates differences between layers. The slab's free faces can set its gap. The melt's height is fixed by an assumed volume for each oxide, which the added thickness mostly repeats.", "note": "This is one small glass. Its step scatters from glass to glass by 0.6 to 1.2 V, depending on the layer, so only the mean of many is a prediction. A state's shares are of its weight inside VASP's PAW spheres, and another division would give other shares.", "zero_of_the_shifts": "The blank only adds HfO₂ to HfO₂, which should shift nothing, yet its vacuum step lies 0.26 ± 0.05 V from that of the stack with no layer, for an unknown cause. So the zero of these shifts is unsure by about that much, and those from the blank were mostly more negative than the measured ones. This layer's mean shift is negative from the blank and positive from the stack with no layer, so the calculation doesn't show which way it moves a threshold.", "threshold_shift_of_all_cells_V": {"mean": -0.202, "standard_error": 0.063, "cells": 128, "mean_from_the_stack_with_no_layer": 0.063}, "r2SCAN": {"vacuum_step_hafnia_less_silica_eV": -1.789, "slab_gap_eV": 4.29, "highest_filled_state_shares": {"O": 0.95, "Si": 0.01, "Hf": 0.0, "Gd": 0.04, "Zr": 0.0}, "lowest_empty_state_shares": {"O": 0.14, "Si": 0.0, "Hf": 0.85, "Gd": 0.0, "Zr": 0.01}, "threshold_shift_V": 0.687, "largest_force_left_eV_per_angstrom": 0.142, "dopants": {"Gd": {"effective_coordination_number": 5.43, "oxygen_bond_angstrom": 2.279, "share_of_its_oxygens_on_Si": 0.53, "share_of_its_oxygens_on_Hf": 0.47}, "Zr": {"effective_coordination_number": 5.05, "oxygen_bond_angstrom": 2.056, "share_of_its_oxygens_on_Si": 0.5, "share_of_its_oxygens_on_Hf": 0.5}}, "Si_O_Si_bridges": 40, "oxygens_on_one_Si": 16, "O_O_bonds": 0}, "structure_from_the_learned_potentials": {"cell_angstrom": [10.5, 10.5, 29.0], "elements": "O Si O Si O O Si Si O Si O Si O O O O Si O O O O Si Si O O O Si O O O O O Si O O O O Si O O O O Si O O Si Si Si O O O Si O O Si O O O O O O Si Si O O O O O Si Si Si Si O O O O O Hf O Hf O Hf O O O O Hf O O O Hf O O O Hf Hf O O O O O Hf O O O Hf O O O O O Hf Hf Hf Hf Hf Hf O O Hf O O O O Hf Hf O Hf O O Hf O Hf O O O O Hf Hf Hf O O O O Gd O O O Zr O O O Gd O Zr Zr Gd O O O Zr O Gd O O O", "tags": "1100011110000011101010000110011010101000100101000000110010011111111111001212111211112212122112111112212212221221121221222122121222221111221212111111111111111111111111", "positions_angstrom": [[1.007, 8.359, 13.974], [8.068, 2.499, 12.893], [5.775, 4.204, 5.386], [0.482, 7.724, 6.029], [7.397, 4.171, 7.396], [2.735, 3.624, 9.746], [6.055, 1.119, 10.107], [10.465, 7.168, 14.369], [4.526, 1.519, 9.594], [7.151, 4.893, 5.949], [1.87, 5.605, 8.264], [2.647, 4.184, 8.275], [4.549, 8.046, 6.287], [10.038, 4.964, 7.26], [6.923, 2.394, 9.478], [7.273, 3.718, 12.105], [5.83, 7.006, 9.758], [0.224, 9.252, 5.485], [7.292, 7.804, 9.741], [6.677, 8.81, 7.4], [5.903, 0.855, 11.684], [1.114, 0.074, 5.937], [10.056, 5.0, 5.629], [2.691, 8.866, 8.19], [0.391, 0.531, 7.305], [9.354, 3.168, 13.534], [3.773, 2.646, 10.487], [0.072, 7.45, 7.604], [1.223, 1.496, 5.156], [10.14, 6.096, 9.76], [9.578, 9.29, 11.1], [8.544, 4.627, 5.125], [3.014, 8.616, 9.796], [0.797, 4.043, 5.149], [2.85, 1.977, 11.607], [3.434, 2.932, 5.44], [6.748, 10.31, 9.455], [5.918, 7.465, 6.918], [4.088, 4.281, 7.539], [10.306, 6.548, 5.147], [2.691, 8.287, 16.547], [8.363, 1.619, 7.49], [0.286, 5.98, 8.285], [2.524, 4.689, 12.806], [2.669, 10.062, 5.99], [5.922, 4.557, 11.819], [9.507, 0.617, 8.113], [7.537, 9.067, 8.745], [5.611, 6.534, 8.21], [2.092, 7.518, 5.977], [8.942, 9.605, 8.218], [4.738, 3.371, 6.343], [8.649, 1.253, 11.95], [9.887, 1.026, 9.652], [7.131, 2.637, 7.88], [1.788, 3.089, 7.402], [7.058, 1.882, 14.042], [5.706, 2.26, 7.113], [6.842, 6.506, 5.981], [5.187, 5.083, 13.171], [4.497, 7.938, 10.066], [9.797, 0.423, 11.165], [3.756, 4.612, 13.794], [6.098, 5.84, 10.828], [4.887, 3.574, 11.121], [1.816, 7.748, 10.492], [1.842, 0.216, 16.161], [2.89, 10.018, 10.61], [2.359, 0.473, 11.808], [4.473, 2.652, 15.836], [1.808, 2.898, 5.765], [3.081, 8.616, 6.625], [0.607, 5.916, 15.17], [2.086, 9.026, 23.871], [9.119, 2.664, 19.934], [5.586, 9.024, 23.867], [5.573, 8.482, 17.022], [0.282, 6.683, 19.726], [9.063, 7.971, 20.142], [3.837, 2.626, 23.433], [3.825, 0.377, 18.224], [0.468, 1.688, 16.351], [5.433, 2.754, 19.479], [9.129, 1.31, 15.939], [3.839, 4.096, 22.042], [7.338, 4.094, 22.051], [5.616, 4.201, 18.086], [2.095, 6.583, 23.816], [0.587, 8.386, 18.649], [0.336, 4.098, 22.055], [7.336, 2.622, 23.438], [9.097, 5.452, 20.177], [5.609, 0.315, 20.251], [9.086, 6.582, 23.823], [4.0, 6.67, 19.737], [2.106, 9.647, 18.071], [7.026, 9.994, 15.206], [7.234, 5.382, 18.143], [0.424, 2.914, 17.903], [2.09, 3.774, 23.863], [7.34, 1.369, 21.852], [5.33, 9.519, 18.667], [3.845, 6.624, 21.857], [0.329, 1.372, 21.857], [2.146, 5.913, 20.147], [5.589, 5.213, 22.339], [0.334, 9.344, 22.058], [7.339, 6.622, 21.861], [4.195, 5.776, 17.86], [3.835, 9.344, 22.051], [9.084, 3.773, 23.871], [0.446, 1.73, 19.75], [9.236, 9.371, 18.735], [3.838, 7.875, 23.444], [3.713, 1.666, 19.797], [0.336, 7.877, 23.451], [9.086, 5.214, 22.347], [0.234, 0.352, 18.158], [5.588, 1.33, 23.803], [7.336, 7.874, 23.447], [3.835, 1.369, 21.852], [5.815, 7.956, 19.833], [7.338, 9.341, 22.053], [5.588, 6.58, 23.817], [7.433, 8.184, 15.943], [0.335, 2.626, 23.441], [3.611, 3.149, 17.136], [5.587, 10.458, 22.334], [0.338, 6.625, 21.866], [9.084, 9.025, 23.875], [2.085, 10.461, 22.34], [5.584, 3.772, 23.864], [7.419, 6.748, 19.679], [4.951, 1.102, 15.691], [7.265, 0.052, 18.175], [2.139, 2.805, 19.868], [2.085, 1.334, 23.808], [9.085, 10.461, 22.341], [7.361, 1.546, 19.666], [2.089, 5.214, 22.341], [7.475, 2.638, 17.91], [9.082, 1.331, 23.814], [5.907, 3.385, 16.193], [5.608, 5.413, 20.16], [5.45, 0.185, 13.648], [2.014, 0.206, 20.123], [3.061, 0.056, 13.216], [3.469, 5.506, 15.165], [7.18, 1.432, 16.091], [8.082, 7.949, 17.859], [8.996, 0.19, 20.212], [4.321, 8.629, 14.449], [1.902, 4.751, 16.814], [6.321, 6.743, 15.286], [10.479, 7.516, 11.095], [4.493, 7.171, 15.877], [0.556, 4.365, 13.567], [3.928, 3.075, 14.376], [0.28, 5.61, 18.074], [10.185, 6.514, 12.842], [2.473, 9.354, 14.788], [1.189, 3.237, 15.365], [9.106, 4.158, 18.354], [9.18, 7.797, 15.07], [3.476, 8.48, 19.079], [0.742, 0.548, 11.94]]}, "structure_after_r2SCAN": {"cell_angstrom": [10.5, 10.5, 29.0], "elements": "O Si O Si O O Si Si O Si O Si O O O O Si O O O O Si Si O O O Si O O O O O Si O O O O Si O O O O Si O O Si Si Si O O O Si O O Si O O O O O O Si Si O O O O O Si Si Si Si O O O O O Hf O Hf O Hf O O O O Hf O O O Hf O O O Hf Hf O O O O O Hf O O O Hf O O O O O Hf Hf Hf Hf Hf Hf O O Hf O O O O Hf Hf O Hf O O Hf O Hf O O O O Hf Hf Hf O O O O Gd O O O Zr O O O Gd O Zr Zr Gd O O O Zr O Gd O O O", "tags": "1100011110000011101010000110011010101000100101000000110010011111111111001212111211112212122112111112212212221221121221222122121222221111221212111111111111111111111111", "positions_angstrom": [[1.463, 8.316, 13.998], [8.355, 2.571, 12.795], [5.775, 4.204, 5.386], [0.482, 7.724, 6.029], [7.397, 4.171, 7.396], [2.85, 3.718, 9.776], [6.096, 1.141, 10.112], [10.848, 7.198, 14.373], [4.558, 1.577, 9.667], [7.151, 4.893, 5.949], [1.87, 5.605, 8.264], [2.647, 4.184, 8.275], [4.549, 8.046, 6.287], [10.038, 4.964, 7.26], [6.949, 2.418, 9.477], [7.506, 3.708, 11.957], [5.85, 6.988, 9.746], [0.224, 9.252, 5.485], [7.293, 7.816, 9.752], [6.677, 8.81, 7.4], [6.052, 0.891, 11.69], [1.114, 0.074, 5.937], [10.056, 5.0, 5.629], [2.691, 8.866, 8.19], [0.391, 0.531, 7.305], [9.702, 3.248, 13.284], [3.828, 2.714, 10.568], [0.072, 7.45, 7.604], [1.223, 1.496, 5.156], [10.149, 6.068, 9.766], [9.583, 9.258, 11.086], [8.544, 4.627, 5.125], [3.064, 8.625, 9.785], [0.797, 4.043, 5.149], [2.8, 2.028, 11.6], [3.434, 2.932, 5.44], [6.736, 10.328, 9.418], [5.918, 7.465, 6.918], [4.088, 4.281, 7.539], [10.306, 6.548, 5.147], [3.186, 8.429, 16.598], [8.363, 1.619, 7.49], [0.286, 5.98, 8.285], [2.966, 4.887, 12.821], [2.669, 10.062, 5.99], [6.129, 4.531, 11.781], [9.507, 0.617, 8.113], [7.537, 9.067, 8.745], [5.611, 6.534, 8.21], [2.092, 7.518, 5.977], [8.942, 9.605, 8.218], [4.738, 3.371, 6.343], [8.797, 1.216, 11.955], [9.944, 1.002, 9.646], [7.131, 2.637, 7.88], [1.788, 3.089, 7.402], [7.412, 2.043, 14.033], [5.706, 2.26, 7.113], [6.842, 6.506, 5.981], [5.63, 5.168, 13.193], [4.521, 7.909, 10.076], [9.904, 0.368, 11.146], [4.181, 4.782, 13.825], [6.156, 5.759, 10.719], [4.971, 3.528, 11.317], [1.846, 7.778, 10.47], [2.316, 0.326, 16.128], [3.015, 10.027, 10.601], [2.479, 0.466, 11.807], [4.969, 2.853, 15.882], [1.808, 2.898, 5.765], [3.081, 8.616, 6.625], [0.936, 5.911, 15.155], [2.676, 9.317, 23.812], [9.692, 2.906, 19.847], [6.177, 9.315, 23.808], [6.084, 8.727, 17.006], [0.865, 6.929, 19.691], [9.638, 8.22, 20.121], [4.427, 2.918, 23.374], [4.372, 0.603, 18.203], [0.975, 1.822, 16.335], [5.999, 3.018, 19.486], [9.621, 1.602, 15.917], [4.43, 4.387, 21.983], [7.929, 4.386, 21.992], [6.211, 4.43, 18.068], [2.685, 6.874, 23.756], [1.159, 8.643, 18.67], [0.926, 4.39, 21.995], [7.926, 2.913, 23.378], [9.675, 5.714, 20.122], [6.183, 0.578, 20.203], [9.676, 6.873, 23.763], [4.585, 6.923, 19.694], [2.677, 9.861, 18.05], [7.54, 10.184, 15.218], [7.785, 5.654, 18.112], [1.018, 3.123, 17.837], [2.68, 4.066, 23.804], [7.931, 1.661, 21.792], [5.886, 9.769, 18.65], [4.435, 6.915, 21.798], [0.919, 1.664, 21.797], [2.73, 6.176, 20.112], [6.179, 5.504, 22.28], [0.924, 9.636, 21.998], [7.93, 6.914, 21.801], [4.806, 6.026, 17.832], [4.425, 9.635, 21.991], [9.675, 4.065, 23.812], [1.026, 1.984, 19.707], [9.814, 9.604, 18.739], [4.428, 8.166, 23.385], [4.278, 1.937, 19.735], [0.926, 8.169, 23.392], [9.677, 5.506, 22.288], [0.79, 0.582, 18.142], [6.178, 1.622, 23.744], [7.927, 8.166, 23.388], [4.426, 1.66, 21.792], [6.39, 8.204, 19.786], [7.929, 9.633, 21.994], [6.178, 6.871, 23.758], [7.911, 8.385, 15.968], [0.925, 2.918, 23.382], [4.152, 3.335, 17.217], [6.178, 10.749, 22.275], [0.929, 6.916, 21.806], [9.675, 9.317, 23.816], [2.675, 10.753, 22.281], [6.174, 4.063, 23.805], [7.994, 7.008, 19.644], [5.445, 1.303, 15.752], [7.8, 0.323, 18.135], [2.699, 3.06, 19.846], [2.675, 1.626, 23.749], [9.675, 10.753, 22.282], [7.919, 1.802, 19.621], [2.68, 5.506, 22.282], [7.957, 2.916, 17.891], [9.673, 1.622, 23.755], [6.402, 3.617, 16.166], [6.195, 5.681, 20.13], [5.815, 0.282, 13.708], [2.59, 0.482, 20.087], [3.269, 0.113, 13.189], [3.924, 5.714, 15.171], [7.662, 1.624, 16.072], [8.62, 8.226, 17.859], [9.56, 0.45, 20.168], [4.765, 8.78, 14.474], [2.375, 4.882, 16.768], [6.815, 6.926, 15.323], [10.526, 7.506, 11.072], [5.0, 7.325, 15.94], [0.965, 4.391, 13.461], [4.331, 3.255, 14.454], [0.859, 5.873, 18.049], [10.477, 6.566, 12.863], [2.873, 9.393, 14.783], [1.647, 3.318, 15.283], [9.67, 4.412, 18.257], [9.626, 7.926, 15.092], [4.051, 8.73, 19.071], [0.858, 0.405, 11.912]]}, "run_times": ["melt and quench of 2 cells with the learned potential PET-MAD, 64 runs (166 atoms): 2,068 to 4,930 s each on 4 vCPUs (AMD EPYC, Intel Xeon).", "r²SCAN relaxation in VASP, 128 runs (166 atoms): 1,004 to 11,550 s each on 16 vCPUs (AMD EPYC, Intel Xeon).", "HSE06 single point in VASP, 4 runs (166 atoms): 1,607 to 2,056 s each on 16 vCPUs (AMD EPYC, Intel Xeon)."]}